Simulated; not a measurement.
{"formula": "TiP2S6", "space_group": "Fdd2", "property": "effective masses", "method": {"name": "r²SCAN without spin–orbit coupling or phonons, as the bare bands' conductivity masses, averaged over each edge's carriers at 300 K", "program": "The DFT code and BoltzTraP2 26.3.1", "known_error": "We have no test on bands as narrow as its electrons', whose masses depend strongly on the functional, and whose real carriers often hop as small polarons, while in our tests the holes' masses of nine semiconductors were 13% off HSE06's."}, "notes": ["A carrier's mass is the harmonic mean over directions.", "The distance to the next band is the least at one k-point, among the states within 0.1 eV of the edge.", "Coordinates of k are in the reciprocal axes of the conventional cell.", "The remaining notes are on the crystal's structure and ground state.", "The gap in r²SCAN is typically 20 to 30% too narrow, by our tests."], "caution": "The crystal's structure or ground state is in some doubt; see the notes after the results.", "structure": {"cell": {"a": 7.948, "b": 11.274, "c": 21.169}, "sites": [["Ti", "8a", 0, 0, 0], ["P", "16b", 0.1087, 0.0625, 0.1635], ["S", "16b", 0.0188, 0.2292, 0.1739], ["S", "16b", 0.0308, 0.2723, 0.3294], ["S", "16b", 0.0159, 0.2159, 0.9865]], "relaxed_in": "r²SCAN", "starting_structure": "a measured one from the Crystallography Open Database"}, "values": {"electron_mass_mₑ": 4.3, "electron_masses_by_direction_mₑ": {"along c": 2.1, "along b": 7.2, "along a": 11}, "electron_density_of_states_mass_mₑ": 6.5, "effective_density_of_conduction_states_at_300_K_per_cm3": 4.1e+20, "conduction_bottom_at": "near k = (0.59, 0, 0)", "distance_to_the_next_conduction_band_eV": 0.0, "hole_mass_mₑ": 2.0, "hole_masses_by_direction_mₑ": {"along c": 1.8, "along a": 2.0, "along b": 2.4}, "hole_density_of_states_mass_mₑ": 4.8, "effective_density_of_valence_states_at_300_K_per_cm3": 2.6e+20, "valence_top_at": "near k = (0.47, 0.33, 0)", "distance_to_the_next_valence_band_eV": 0.12}, "ground_state": {"method": "r²SCAN", "program": "dft", "energy_above_hull_meV_per_atom": 0, "magnetic_order": "none"}, "notes_on_the_results": {"notes": ["The remaining notes are on the crystal's structure and ground state.", "Its volume ends 9% larger and its cell's a ends 7% longer than in the measured structure from which it began, which is beyond the usual error."]}, "run_times": {"this_property": ["r²SCAN single point with band energies, 5 runs (18 atoms, 24 k-points): from 7 s (bands at 30 k-points) to 1.9 min (bands at 320 k-points) on 16 vCPUs (AMD EPYC), summing to 6.1 min.", "r²SCAN single point with band energies (18 atoms, 24 k-points, bands at 2 k-points): 9 s on 4 vCPUs (AMD EPYC).", "BoltzTraP2, band interpolation and Boltzmann transport (18 atoms, 10 bands, 444 irreducible k-points): 5 s on 4 vCPUs (Intel Xeon).", "Together these used 99 vCPU-minutes."]}}